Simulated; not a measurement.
{"material": "amorphous SiO₂/largely crystalline HfO₂ with an oxide layer of 75% Ta and 25% Lu", "family": "dipole layers between amorphous silica and largely crystalline hafnia", "design": {"dopant": "Lu", "codopant": "Ta", "share": 75}, "added_cations_1e14_per_cm2": {"Lu": 1.81, "Ta": 5.44}, "method": "Learned potentials made this structure. NEP89 quenched the two films, and PET-MAD relaxed them, and then, with every mass set to 25 u, melted the middle of the stack at 5000 K, held it at 3200 K for 4.5 ps, cooled it to 1400 K in 9 ps and then to 100 K, and relaxed it. r²SCAN at 500 eV (PAW, Γ point, dipole correction) then relaxed it for up to 12 steps, towards 0.12 eV/Å. Atoms tagged 0 stayed where the potentials put them, and those tagged 2 moved as one body. The undoped stacks' and crystalline oxides' values were calculated beforehand in the DFT code, with the same PAW files. A threshold shift is the vacuum step of a blank, which is the same stack with a layer of HfO₂, less this stack's.", "check_against_measurements": "This method missed its check: for six elements, differences between mean shifts were 0.32 V off, where 0.25 was allowed and predicting no change gives 0.44. That supports a large change's direction, and not its size. The other quantities are unchecked. No measured shift was compared for Lu.", "limits": "There is no silicon channel, gate metal or fixed charge, and the layer was put at the interface by hand. The potentials have no explicit long-range electrostatics. PET-MAD's energies favour large dipoles more than r²SCAN's do, so it probably exaggerates differences between layers. The slab's free faces can set its gap. The melt's height is fixed by an assumed volume for each oxide, which the added thickness mostly repeats.", "note": "This is one small glass. Its step scatters from glass to glass by 0.6 to 1.2 V, depending on the layer, so only the mean of many is a prediction. A state's shares are as the DFT code divides it among the atoms, and another division would give other shares.", "zero_of_the_shifts": "The blank only adds HfO₂ to HfO₂, which should shift nothing, yet its vacuum step lies 0.26 ± 0.05 V from that of the stack with no layer, for an unknown cause. So the zero of these shifts is unsure by about that much, and those from the blank were mostly more negative than the measured ones.", "threshold_shift_of_all_cells_V": {"mean": 0.035, "standard_error": 0.078, "cells": 127, "mean_from_the_stack_with_no_layer": 0.296}, "r2SCAN": {"vacuum_step_hafnia_less_silica_eV": -3.026, "slab_gap_eV": 3.289, "highest_filled_state_shares": {"O": 0.93, "Si": 0.03, "Hf": 0.0, "Lu": 0.03, "Ta": 0.0}, "lowest_empty_state_shares": {"O": 0.39, "Si": 0.0, "Hf": 0.6, "Lu": 0.0, "Ta": 0.0}, "threshold_shift_V": 1.737, "largest_force_left_eV_per_angstrom": 0.114, "dopants": {"Lu": {"effective_coordination_number": 4.24, "oxygen_bond_angstrom": 2.138, "share_of_its_oxygens_on_Si": 0.56, "share_of_its_oxygens_on_Hf": 0.11}, "Ta": {"effective_coordination_number": 4.32, "oxygen_bond_angstrom": 1.892, "share_of_its_oxygens_on_Si": 0.09, "share_of_its_oxygens_on_Hf": 0.61}}, "Si_O_Si_bridges": 46, "oxygens_on_one_Si": 5, "O_O_bonds": 0}, "structure_from_the_learned_potentials": {"cell_angstrom": [10.5, 10.5, 30.0], "elements": "O O O Si O Si Si Si Si O O O Si O O Si O O Si O Si O O Si O Si O Si O Si O O O O O Si O O Si O Si O O O O O O Si O O O O O O O Si O Si Si Si Si O Si O O O O O Si O O O O Hf O Hf Hf O O O O O O O O O Hf Hf O O O Hf O Hf O O O O Hf O Hf O O O Hf O Hf Hf O O O O Hf Hf Hf O Hf Hf O Hf O O O Hf Hf Hf O O O Hf O Hf O O O O O O O O Hf O O O O Lu O O O O Lu O O Ta O O Ta O O O O O Ta Ta O O Ta Ta O O", "tags": "10100111100101111100001100001000111111010101001000010001111010110101010022122122122221112121112222212211211121221221111211112212122111212111122211111111111111111111111111", "positions_angstrom": [[5.805, 1.172, 12.533], [8.64, 5.703, 7.746], [2.226, 9.778, 9.321], [5.654, 4.928, 6.936], [6.681, 10.021, 9.045], [5.923, 0.93, 9.341], [0.605, 3.898, 11.989], [2.18, 6.142, 13.416], [1.681, 4.844, 9.435], [6.353, 4.644, 8.382], [8.553, 8.902, 7.628], [8.427, 0.957, 12.126], [1.719, 0.686, 8.727], [9.163, 8.915, 12.627], [8.071, 5.873, 12.537], [9.394, 10.2, 11.736], [4.657, 0.638, 10.32], [0.468, 0.154, 12.017], [2.967, 1.622, 6.158], [2.766, 3.223, 5.847], [8.082, 9.222, 9.125], [2.188, 3.916, 8.216], [7.398, 7.903, 9.865], [1.667, 1.177, 11.627], [8.873, 7.211, 5.599], [7.969, 4.474, 8.593], [9.904, 9.843, 5.587], [2.728, 4.519, 6.8], [9.57, 3.704, 12.345], [0.227, 0.651, 6.128], [0.451, 7.987, 6.968], [4.494, 1.259, 5.664], [7.107, 3.386, 12.252], [9.195, 9.882, 10.109], [8.299, 4.552, 10.159], [3.174, 8.495, 9.363], [1.543, 1.558, 10.059], [2.935, 7.767, 10.807], [8.563, 2.838, 6.205], [3.007, 0.37, 12.19], [8.208, 5.837, 6.175], [6.94, 1.861, 10.187], [2.876, 1.287, 7.752], [5.579, 9.134, 11.556], [8.455, 3.114, 7.818], [5.592, 3.574, 6.071], [1.063, 5.316, 12.609], [9.53, 8.482, 6.414], [0.432, 0.506, 7.743], [6.58, 5.996, 6.128], [1.726, 0.815, 5.466], [3.615, 6.019, 12.661], [4.114, 5.325, 7.062], [0.811, 6.047, 8.754], [7.326, 1.817, 5.789], [5.841, 8.103, 10.322], [3.047, 5.251, 10.21], [4.761, 0.034, 11.979], [3.772, 6.38, 11.107], [1.43, 6.865, 7.502], [7.091, 1.837, 11.811], [1.761, 5.754, 6.351], [8.226, 4.478, 11.805], [0.69, 4.055, 10.387], [8.563, 4.352, 5.519], [2.425, 5.205, 14.728], [5.712, 1.647, 7.903], [4.767, 8.538, 9.158], [5.797, 2.002, 6.332], [5.33, 6.609, 10.775], [2.737, 7.598, 8.133], [9.898, 2.016, 5.824], [8.163, 3.06, 22.721], [9.637, 10.059, 24.106], [2.147, 1.74, 16.945], [9.638, 3.059, 24.106], [1.799, 8.309, 23.002], [6.853, 4.739, 20.694], [0.432, 4.807, 24.473], [2.912, 6.559, 22.718], [5.748, 8.614, 17.236], [5.633, 6.561, 22.524], [8.491, 1.31, 24.534], [3.24, 4.809, 24.532], [8.161, 6.562, 22.722], [6.117, 0.617, 15.795], [5.301, 10.232, 20.368], [2.923, 4.722, 19.309], [0.432, 8.31, 24.476], [7.309, 2.845, 15.87], [5.632, 10.059, 22.525], [5.443, 6.383, 20.388], [3.715, 9.592, 19.246], [0.167, 6.561, 20.48], [0.386, 3.058, 22.518], [5.68, 1.309, 24.481], [2.914, 3.059, 22.717], [8.492, 8.311, 24.534], [4.386, 3.058, 24.108], [3.782, 6.692, 19.247], [7.05, 1.31, 23.01], [3.239, 1.31, 24.531], [6.655, 10.276, 18.91], [1.663, 7.886, 17.254], [7.051, 4.81, 23.008], [8.961, 9.719, 19.625], [5.512, 3.08, 20.262], [0.296, 10.137, 20.39], [0.383, 10.058, 22.519], [4.241, 1.503, 20.375], [0.384, 6.56, 22.519], [8.493, 4.812, 24.533], [7.527, 8.402, 18.713], [7.048, 8.311, 23.011], [1.802, 4.808, 23.002], [1.653, 1.109, 20.856], [2.757, 1.181, 18.878], [3.734, 8.149, 17.661], [2.238, 4.932, 17.422], [4.383, 10.059, 24.109], [1.166, 8.314, 20.778], [9.565, 4.808, 20.813], [1.776, 3.001, 19.226], [8.315, 5.234, 19.222], [1.8, 1.31, 23.002], [9.637, 6.56, 24.105], [8.799, 7.127, 19.94], [5.681, 4.809, 24.478], [6.772, 2.574, 18.451], [4.384, 6.558, 24.108], [5.636, 3.058, 22.524], [8.183, 1.131, 19.321], [6.882, 8.341, 14.676], [3.626, 9.121, 15.872], [3.239, 8.309, 24.53], [4.319, 4.681, 20.829], [0.432, 1.31, 24.473], [0.968, 0.118, 18.476], [1.567, 4.98, 20.847], [9.628, 1.394, 20.703], [0.177, 3.121, 20.446], [2.911, 10.06, 22.718], [8.16, 10.06, 22.722], [5.68, 8.309, 24.483], [9.085, 1.13, 17.439], [2.404, 9.55, 14.08], [10.08, 6.681, 15.265], [9.173, 3.191, 18.939], [10.336, 2.738, 15.937], [6.665, 6.473, 18.787], [8.583, 7.38, 13.801], [1.497, 2.594, 12.422], [6.779, 1.397, 20.879], [0.503, 1.006, 16.664], [4.439, 1.1, 17.728], [0.064, 5.904, 18.535], [5.548, 9.391, 15.346], [6.241, 8.325, 20.654], [4.353, 6.449, 16.512], [8.521, 4.983, 17.206], [0.792, 10.39, 15.271], [9.052, 8.19, 17.378], [5.637, 2.166, 16.841], [3.528, 4.885, 16.144], [4.566, 9.831, 13.672], [1.827, 7.649, 13.719], [10.499, 7.086, 16.99], [8.782, 3.141, 16.89], [4.609, 3.346, 15.794], [4.486, 3.671, 18.515]]}, "structure_after_r2SCAN": {"cell_angstrom": [10.5, 10.5, 30.0], "elements": "O O O Si O Si Si Si Si O O O Si O O Si O O Si O Si O O Si O Si O Si O Si O O O O O Si O O Si O Si O O O O O O Si O O O O O O O Si O Si Si Si Si O Si O O O O O Si O O O O Hf O Hf Hf O O O O O O O O O Hf Hf O O O Hf O Hf O O O O Hf O Hf O O O Hf O Hf Hf O O O O Hf Hf Hf O Hf Hf O Hf O O O Hf Hf Hf O O O Hf O Hf O O O O O O O O Hf O O O O Lu O O O O Lu O O Ta O O Ta O O O O O Ta Ta O O Ta Ta O O", "tags": "10100111100101111100001100001000111111010101001000010001111010110101010022122122122221112121112222212211211121221221111211112212122111212111122211111111111111111111111111", "positions_angstrom": [[5.763, 1.136, 12.538], [8.64, 5.703, 7.746], [2.234, 9.79, 9.333], [5.654, 4.928, 6.936], [6.681, 10.021, 9.045], [5.916, 0.926, 9.329], [0.534, 3.926, 11.926], [2.043, 6.193, 13.346], [1.659, 4.834, 9.426], [6.353, 4.644, 8.382], [8.553, 8.902, 7.628], [8.405, 0.975, 12.149], [1.719, 0.686, 8.727], [9.099, 8.949, 12.66], [7.942, 5.869, 12.506], [9.358, 10.216, 11.748], [4.637, 0.625, 10.296], [0.448, 0.159, 12.065], [2.967, 1.622, 6.158], [2.766, 3.223, 5.847], [8.082, 9.222, 9.125], [2.188, 3.916, 8.216], [7.389, 7.907, 9.875], [1.614, 1.221, 11.608], [8.873, 7.211, 5.599], [7.969, 4.474, 8.593], [9.904, 9.843, 5.587], [2.728, 4.519, 6.8], [9.516, 3.733, 12.346], [0.227, 0.651, 6.128], [0.451, 7.987, 6.968], [4.494, 1.259, 5.664], [7.057, 3.369, 12.272], [9.182, 9.886, 10.132], [8.274, 4.538, 10.164], [3.17, 8.498, 9.352], [1.473, 1.561, 10.046], [2.915, 7.786, 10.801], [8.563, 2.838, 6.205], [2.961, 0.429, 12.137], [8.208, 5.837, 6.175], [6.911, 1.848, 10.207], [2.876, 1.287, 7.752], [5.562, 9.135, 11.551], [8.455, 3.114, 7.818], [5.592, 3.574, 6.071], [0.986, 5.38, 12.462], [9.53, 8.482, 6.414], [0.432, 0.506, 7.743], [6.58, 5.996, 6.128], [1.726, 0.815, 5.466], [3.53, 6.099, 12.694], [4.114, 5.325, 7.062], [0.811, 6.047, 8.754], [7.326, 1.817, 5.789], [5.827, 8.093, 10.322], [2.994, 5.241, 10.263], [4.712, 0.031, 11.931], [3.729, 6.393, 11.121], [1.43, 6.865, 7.502], [7.047, 1.822, 11.825], [1.761, 5.754, 6.351], [8.156, 4.468, 11.794], [0.632, 4.021, 10.328], [8.563, 4.352, 5.519], [2.18, 5.234, 14.661], [5.712, 1.647, 7.903], [4.764, 8.528, 9.154], [5.797, 2.002, 6.332], [5.292, 6.609, 10.798], [2.737, 7.598, 8.133], [9.898, 2.016, 5.824], [7.753, 3.129, 22.652], [9.227, 10.128, 24.037], [1.835, 1.9, 16.88], [9.228, 3.128, 24.037], [1.389, 8.378, 22.934], [6.478, 4.79, 20.628], [0.023, 4.876, 24.404], [2.502, 6.628, 22.649], [5.455, 8.618, 17.202], [5.224, 6.63, 22.455], [8.082, 1.379, 24.465], [2.83, 4.878, 24.463], [7.751, 6.631, 22.653], [5.895, 0.587, 15.738], [4.951, 10.28, 20.27], [2.528, 4.807, 19.243], [0.022, 8.379, 24.407], [7.007, 2.894, 15.799], [5.222, 10.128, 22.456], [5.08, 6.443, 20.308], [3.39, 9.637, 19.169], [-0.215, 6.637, 20.429], [-0.024, 3.127, 22.449], [5.271, 1.378, 24.412], [2.505, 3.128, 22.648], [8.082, 8.38, 24.466], [3.976, 3.127, 24.039], [3.433, 6.758, 19.181], [6.64, 1.38, 22.941], [2.829, 1.379, 24.462], [6.323, 10.328, 18.838], [1.337, 7.936, 17.228], [6.641, 4.879, 22.939], [8.651, 9.79, 19.494], [5.129, 3.141, 20.185], [-0.035, 10.222, 20.293], [-0.027, 10.127, 22.45], [3.892, 1.551, 20.295], [-0.026, 6.629, 22.45], [8.083, 4.881, 24.464], [7.196, 8.445, 18.603], [6.638, 8.38, 22.942], [1.392, 4.877, 22.934], [1.287, 1.194, 20.8], [2.44, 1.31, 18.784], [3.417, 8.192, 17.571], [1.883, 4.997, 17.345], [3.973, 10.128, 24.04], [0.787, 8.389, 20.73], [9.178, 4.883, 20.772], [1.384, 3.084, 19.18], [7.957, 5.291, 19.159], [1.39, 1.379, 22.933], [9.227, 6.629, 24.036], [8.435, 7.192, 19.871], [5.271, 4.878, 24.409], [6.384, 2.603, 18.373], [3.974, 6.627, 24.039], [5.226, 3.128, 22.455], [7.832, 1.187, 19.242], [6.672, 8.314, 14.673], [3.372, 9.118, 15.772], [2.829, 8.378, 24.461], [3.945, 4.747, 20.754], [0.022, 1.379, 24.404], [0.673, 0.225, 18.389], [1.186, 5.054, 20.798], [9.268, 1.449, 20.626], [-0.217, 3.198, 20.376], [2.501, 10.129, 22.65], [7.751, 10.129, 22.653], [5.27, 8.378, 24.414], [8.809, 1.235, 17.385], [2.174, 9.611, 13.936], [9.889, 6.65, 15.208], [8.792, 3.267, 18.877], [10.025, 2.814, 15.832], [6.317, 6.511, 18.721], [8.406, 7.392, 13.761], [1.433, 2.636, 12.403], [6.421, 1.468, 20.808], [0.226, 1.101, 16.569], [4.106, 1.101, 17.621], [-0.244, 5.929, 18.518], [5.311, 9.361, 15.272], [5.887, 8.38, 20.594], [4.047, 6.443, 16.492], [8.232, 5.058, 17.139], [0.591, 10.438, 15.236], [8.728, 8.155, 17.296], [5.342, 2.128, 16.726], [3.224, 4.88, 16.109], [4.4, 9.795, 13.604], [1.634, 7.688, 13.654], [10.21, 7.073, 16.941], [8.482, 3.211, 16.798], [4.3, 3.323, 15.731], [4.036, 3.672, 18.478]]}, "run_times": ["melt and quench of 2 cells with the learned potential PET-MAD, 64 runs (170 atoms): 3,289 to 6,056 s each on 4 vCPUs (AMD EPYC, Intel Xeon).", "r²SCAN relaxation, 127 runs (170 atoms): 133 to 1,243 s each on 16 vCPUs (AMD EPYC, Intel Xeon).", "HSE06 single point, 4 runs (170 atoms): 658 to 1,104 s each on 16 vCPUs (AMD EPYC, Intel Xeon)."]}